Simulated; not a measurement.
{"formula": "MnCrO4", "space_group": "Cmcm", "property": "relaxed structure and formation energy", "method": {"name": "r²SCAN+U (U = 1.7 eV on Mn and 1 eV on Cr)", "program": "dft", "known_error": "On oxides and halides with a U in our tests, it missed measured formation enthalpies by 0.03 eV per atom and volumes by 1% on average. Its competing phases and elements may have used any of our builds. Put on one zero, their energies agreed within 0.13 meV per atom in nine of ten, but about one magnetic run in fifty ended in another state."}, "notes": ["A learned potential took the relaxation's first steps, and DFT finished it. No distortion of lower symmetry was looked for, except any that an order of spins or orbitals brings, so the crystal may be unstable against one.", "The hull is built from a list of measured and predicted phases of these elements, in the same method. Most of those were relaxed by a learned potential and then loosely by DFT, which in a few left the potential's cell as it was.", "The energies of the metals with a U, and of O₂, F₂ and Cl₂, each have a shift that is fitted to measured formation enthalpies.", "A label such as O1 counts that element's sites, in the structure's order.", "The formation energy is relative to Mn's fitted energy, Cr's fitted energy and O₂'s fitted energy.", "A real form can lie above another if it is made at high pressure or temperature. DFT can also misrank two forms, as r²SCAN puts rutile above anatase, and hcp Co above bcc.", "In our tests on oxides, the gap in r²SCAN with a U missed measured ones by 0.5 eV on average, and was about as often too wide as too narrow.", "r²SCAN+U can choose the wrong magnetic order, or give one to a crystal that really has none."], "structure": {"cell": {"a": 5.571, "b": 8.365, "c": 6.519}, "sites": [["Mn", "4a", 0, 0, 0], ["Cr", "4c", 0, 0.3584, 0.25], ["O", "8f", 0, 0.2456, 0.0475], ["O", "8g", 0.2502, 0.4713, 0.25]], "relaxed_in": "r²SCAN+U (U = 1.7 eV on Mn and 1 eV on Cr)", "before_relaxation": {"source": "a measured one from the Crystallography Open Database", "space_group": "Cmcm", "cell": {"a": 5.588, "b": 8.457, "c": 6.521}, "sites": [["Mn", "4a", 0, 0, 0], ["Cr", "4c", 0, 0.3604, 0.25], ["O", "8f", 0, 0.2474, 0.0414], ["O", "8g", 0.2463, 0.4725, 0.25]]}}, "values": {"formation_energy_eV_per_atom": -1.888, "energy_above_hull_meV_per_atom": 68, "band_gap_eV": 0.65, "gap_is_direct": true, "least_direct_gap_eV": 0.65, "density_g_per_cm3": 3.74, "volume_Å3_per_atom": 12.66, "magnetic_order": "ferromagnetic", "kind_of_order_is_decided_in_this_method": true, "net_moment_μB_per_formula_unit": 5.0, "dimensions_of_bonding": 3, "is_polar": false, "nearest_neighbours_Å": {"Cr–O": 1.62, "Mn–O": 2.08}, "neighbours": {"Mn": "6 O (2 at 2.08 and 4 at 2.16 Å) [MnO₆ octahedron, angles 80 to 100°]", "Cr": "4 O (2 at 1.62 and 2 at 1.68 Å) [CrO₄ tetrahedron]", "O1": "1 Cr at 1.62 Å and 1 Mn at 2.08 Å (Cr–O–Mn 134°)", "O2": "1 Cr at 1.68 Å and 2 Mn at 2.16 Å"}, "shortest_distances_of_other_pairs_Å": {"Mn–Mn": 3.26, "Mn–Cr": 3.41}, "lowest_mixture_of_other_formulas": [{"formula": "CrO2", "space_group": "P4_2/mnm", "share_of_atoms": 0.5, "formation_energy_eV_per_atom": -2.077, "structure_is_from": "the Materials Project"}, {"formula": "MnO2", "space_group": "P4_2/mnm", "share_of_atoms": 0.5, "formation_energy_eV_per_atom": -1.836, "structure_is_from": "the Materials Project"}], "energy_above_that_mixture_meV_per_atom": 68}, "measured": ["Measured at 298 K: a = 5.588 Å, b = 8.457 Å and c = 6.521 Å (Nalbandyan et al., Inorganic Chemistry, 2013; COD 4336422). The relaxed volume is 1.4% smaller. In the measured cell, the relaxed fractional coordinates put every atom within 0.05 Å of its measured place.", "Measured on Mn0.5Cr0.5O2 (alloy, orthorhombically distorted rutile, CaCl2 type, Pnnm): saturation moment per atom 0.107 μB.", "Measured: volume 12.84 Å³/atom (298 K, diffraction)."], "notes_on_the_results": {"notes": ["Through its 6 O, Mn shares edges with 2 Mn, and corners with 6 Cr. Through its 4 O, Cr shares corners with 6 Mn.", "Another structure of this formula, one built by analogy with a form of MnMoO₄, in space group P2/c, lies 22 meV per atom below the crystal. That structure has a formation energy of −1.911 eV per atom and 9.3 Å³ per atom, and is listed with 12 atoms in its primitive cell. On its own mesh of k-points, that structure's gap is zero in r²SCAN+U (a full calculation may find another magnetic order, and a gap that differs by about 1 eV).", "The relaxed crystal is itself among the listed phases, one from the Materials Project, and the Materials Project or the COD lists a sample in its space group.", "The gap depends on the magnetic order: on the k-points of the final runs in r²SCAN+U, an order with opposed spins at +1.7 meV per Mn has a gap about 0.9 eV wider than the given order's.", "Occupations of the d shells' natural orbitals, out of 1 for each spin, with U = 1 eV on Cr and 1.7 eV on Mn: Mn, majority 0.99 × 3, 0.95, 0.92 and minority 0.11, 0.09, 0.03 × 2, 0.02; Cr, majority 0.51, 0.50, 0.46, 0.45 × 2 and minority 0.42, 0.41, 0.39, 0.37, 0.36.", "The band gap is direct, at the zone-boundary point k = (0, 1, 0). Both edges of the gap belong to the majority spin. Here k is in the reciprocal axes of the conventional cell."]}, "run_times": {"relaxation_and_ground_state": ["r²SCAN+U single point, 7 runs (12 atoms, spin-polarised): from 10 s (144 k-points, light settings) to 26 s (240 k-points) on 4 vCPUs, summing to 2.1 min.", "r²SCAN+U single point, 9 runs (spin-polarised): from 8 s (24 atoms, 72 k-points, light settings) to 17 s (24 atoms, 90 k-points, light settings) on 16 vCPUs (AMD EPYC), summing to 1.7 min.", "r²SCAN+U relaxation, 3 runs (spin-polarised): from 7 s (12 atoms, 60 k-points, 7 steps) to 13 s (24 atoms, 36 k-points, 5 steps) on 16 vCPUs (AMD EPYC), summing to 28 s.", "r²SCAN+U single point, 2 runs (12 atoms, 144 k-points, spin-polarised, light settings): 37 to 56 s each on 4 vCPUs (Intel Xeon).", "r²SCAN+U single point (24 atoms, 72 k-points, spin-polarised, light settings): 19 s on 16 vCPUs (AMD EPYC).", "r²SCAN+U single point with band energies (12 atoms, 240 k-points, bands at 153 k-points, spin-polarised): 14 s on 16 vCPUs (AMD EPYC).", "r²SCAN+U single point with band energies (12 atoms, 240 k-points, bands at 4 k-points, spin-polarised): 15 s on 4 vCPUs (Intel Xeon).", "Together these used 59 vCPU-minutes."]}}